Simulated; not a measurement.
{"pair": "C–Mg", "atomic_numbers": [6, 12], "series": ["Short-range repulsion between C and another atom", "Short-range repulsion between Mg and another atom"], "about": "The energy of two neutral atoms as they're pushed together, over that of the separate atoms in the same method. It sets how an ion scatters and slows in plasma etching, sputtering and implantation. Each value is that of the lowest electronic state found with the nuclei at rest. A real collision can be too fast to stay in that state, and can eject electrons, and in a solid the neighbours change the last few eV.", "method": "All-electron calculations in PySCF, spin-unrestricted, with scalar relativity (spin-free X2C), Gaussian nuclei, density fitting and no spin–orbit coupling. The basis is Dyall's uncontracted all-electron triple-zeta one, to which we added even-tempered diffuse functions, and d and f functions in its gaps. It has no counterpoise correction. Of the functionals, r²SCAN is the main one, and only ωB97M-V has a term for dispersion.", "search": "At each distance r²SCAN searched the spins and the numbers of filled σ, π, δ and φ orbitals, in the like double-zeta basis, with real orbitals and the symmetry C2v. It moved one electron at a time, tried the neighbouring distances' configurations and orbitals, and tried opposite spins on the two atoms. The other methods ranked up to twelve of its configurations within 2 eV of its lowest, in that basis. Its own lowest few and each of theirs were then run in the triple-zeta basis, where each method gives its lowest. They all start from r²SCAN's orbitals, so they can miss a state that it puts higher or lacks, as where Hartree–Fock would part the two spins further, or slide into another of the same symmetry. No solution's stability was tested, so one may be a saddle point, and too high. For each free atom, up to eight within 2 eV were run in every method. A d-block atom was also run from every high-spin filling of its s and d orbitals, and of their hybrids. Under about 100 eV, Hartree–Fock then made a like search of its own for the pair, and gives the lower of its two results. MP2 and CCSD(T) weren't run on that search's states.", "correlated_methods": "CCSD(T) is unrestricted MP2 in the triple-zeta basis, plus the difference between CCSD(T) and MP2 in the double-zeta one, without its highest empty orbitals. For the pair it's the lowest over the configurations that are lowest in r²SCAN, ωB97M-V or MP2. A run with an amplitude over 0.6 has broken down, and isn't counted, for the pair or for an atom. CCSD(T) also needs the same Hartree–Fock determinant in both bases. So under 100 eV it isn't given where a jump in the difference between their MP2 correlation energies suggests otherwise, as at about 0.2% of points. MP2 and CCSD(T) correlate all 18 electrons.", "formulas": "ZBL, Kr–C and Molière aren't calculations of this pair. They're the general screened Coulomb formulas that simulators of sputtering and implantation use, with the last two on Firsov's screening length, as in SDTrimSP's manual (Mutzke et al., report IPP 2019-02).", "numerical_checks": "A sample of 89 pairs was searched again, about twice as widely. Atoms with open d shells are the hardest to search, and there is one such atom in 39 of those pairs, and two in 14. Of the sample's 1845 distances, the second search was over 0.05 eV lower at 5 (at worst by 0.08 eV, for Mg–La at 2.2 Å, or 4% of its energy of 2.11 eV), and the first at 4 (at worst by 0.12 eV, for Br–Zr at 2 Å, or 7.1% of its energy of -1.67 eV). At 24 test geometries of 12 pairs, a much finer grid, exact integrals on the same density, and dropping fewer nearly dependent functions each moved r²SCAN's repulsion by at most 0.004 eV, and at most 0.7%.", "lab_check": "This sort of pair hasn't been checked against measurements, which we have only for pairs of noble gases. Pairs of noble gases missed our check against 26 curves of 14 pairs, which were fitted to the scattering of fast beams between 1954 and 1974, and mostly come from one review (Leonas, Sov. Phys. Usp. 15, 266 (1973)). At the middles of those curves, from 0.4 to 78 eV, r²SCAN's closest approach is off by a mean 5.4% (the mark was 5%, the signed mean is +3.7% and the worst 13%), CCSD(T)'s by 5.4% and the ZBL formula's by 9.7%. In its changes between pairs, of a mean 0.61 Å, r²SCAN is off by 21% (the mark was a third), with the right sign in 219 of the 222 over 0.1 Å.", "free_atoms_in_r²SCAN": {"C": {"spin": 2, "highest_filled_level_eV": -6.57}, "Mg": {"spin": 0, "highest_filled_level_eV": -4.82}}, "energies_eV": [{"distance_Å": 0.07, "r²SCAN": 9407.1, "LDA": 9403.7, "PBE0": 9408.2, "ωB97M-V": 9410.0, "Hartree–Fock": 9413.2, "MP2": 9408.9, "CCSD(T)": 9409.5, "ZBL": 9103.3, "Kr–C": 9555.2, "Molière": 9088.3}, {"distance_Å": 0.1, "r²SCAN": 5601.4, "LDA": 5596.9, "PBE0": 5601.8, "ωB97M-V": 5603.6, "Hartree–Fock": 5606.5, "MP2": 5602.4, "CCSD(T)": 5602.9, "ZBL": 5377.5, "Kr–C": 5691.3, "Molière": 5426.5}, {"distance_Å": 0.125, "r²SCAN": 3932.6, "LDA": 3927.9, "PBE0": 3932.6, "ωB97M-V": 3934.1, "Hartree–Fock": 3936.6, "MP2": 3932.7, "CCSD(T)": 3933.2, "ZBL": 3774.3, "Kr–C": 4019.0, "Molière": 3840.0}, {"distance_Å": 0.15, "r²SCAN": 2896.3, "LDA": 2891.5, "PBE0": 2896.0, "ωB97M-V": 2897.3, "Hartree–Fock": 2899.6, "MP2": 2895.9, "CCSD(T)": 2896.3, "ZBL": 2779.3, "Kr–C": 2978.9, "Molière": 2850.5}, {"distance_Å": 0.2, "r²SCAN": 1750.9, "LDA": 1745.6, "PBE0": 1750.2, "ωB97M-V": 1751.3, "Hartree–Fock": 1753.7, "MP2": 1750.1, "CCSD(T)": 1750.4, "ZBL": 1653.1, "Kr–C": 1800.6, "Molière": 1727.6}, {"distance_Å": 0.25, "r²SCAN": 1165.1, "LDA": 1160.0, "PBE0": 1164.9, "ωB97M-V": 1165.8, "Hartree–Fock": 1169.8, "MP2": 1166.3, "CCSD(T)": 1166.7, "ZBL": 1065.0, "Kr–C": 1183.3, "Molière": 1140.9}, {"distance_Å": 0.3, "r²SCAN": 807.0, "LDA": 802.6, "PBE0": 806.9, "ωB97M-V": 807.8, "Hartree–Fock": 811.4, "MP2": 808.4, "CCSD(T)": 808.7, "ZBL": 723.2, "Kr–C": 821.2, "Molière": 799.4}, {"distance_Å": 0.35, "r²SCAN": 569.8, "LDA": 566.2, "PBE0": 569.7, "ωB97M-V": 570.5, "Hartree–Fock": 573.4, "MP2": 570.9, "CCSD(T)": 571.1, "ZBL": 510.3, "Kr–C": 592.2, "Molière": 585.0}, {"distance_Å": 0.4, "r²SCAN": 408.3, "LDA": 405.3, "PBE0": 408.2, "ωB97M-V": 408.9, "Hartree–Fock": 411.2, "MP2": 409.0, "CCSD(T)": 409.2, "ZBL": 370.9, "Kr–C": 439.4, "Molière": 442.6}, {"distance_Å": 0.45, "r²SCAN": 296.8, "LDA": 294.1, "PBE0": 296.8, "ωB97M-V": 297.6, "Hartree–Fock": 299.5, "MP2": 297.5, "CCSD(T)": 297.8, "ZBL": 276.1, "Kr–C": 333.3, "Molière": 343.5}, {"distance_Å": 0.5, "r²SCAN": 219.0, "LDA": 216.7, "PBE0": 219.1, "ωB97M-V": 219.8, "Hartree–Fock": 221.5, "MP2": 219.5, "CCSD(T)": 219.9, "ZBL": 209.6, "Kr–C": 257.4, "Molière": 272.0}, {"distance_Å": 0.6, "r²SCAN": 125.2, "LDA": 123.2, "PBE0": 125.2, "ωB97M-V": 125.9, "Hartree–Fock": 127.2, "MP2": 125.6, "CCSD(T)": 125.9, "ZBL": 126.8, "Kr–C": 160.1, "Molière": 178.4}, {"distance_Å": 0.7, "r²SCAN": 76.49, "LDA": 74.62, "PBE0": 76.5, "ωB97M-V": 77.0, "Hartree–Fock": 78.24, "MP2": 76.83, "CCSD(T)": 77.16, "ZBL": 80.56, "Kr–C": 104.0, "Molière": 122.0}, {"distance_Å": 0.8, "r²SCAN": 49.63, "LDA": 47.71, "PBE0": 49.65, "ωB97M-V": 49.77, "Hartree–Fock": 51.37, "MP2": 49.71, "CCSD(T)": 50.06, "ZBL": 53.17, "Kr–C": 69.95, "Molière": 85.82}, {"distance_Å": 0.9, "r²SCAN": 33.75, "LDA": 32.11, "PBE0": 33.78, "ωB97M-V": 33.84, "Hartree–Fock": 35.55, "MP2": 33.86, "CCSD(T)": 34.18, "ZBL": 36.13, "Kr–C": 48.36, "Molière": 61.58}, {"distance_Å": 1.0, "r²SCAN": 23.68, "LDA": 22.31, "PBE0": 23.73, "ωB97M-V": 23.74, "Hartree–Fock": 25.33, "MP2": 23.79, "CCSD(T)": 24.07, "ZBL": 25.13, "Kr–C": 34.21, "Molière": 44.83}, {"distance_Å": 1.1, "r²SCAN": 16.64, "LDA": 15.59, "PBE0": 16.74, "ωB97M-V": 16.8, "Hartree–Fock": 18.12, "MP2": 16.84, "CCSD(T)": 17.09, "ZBL": 17.81, "Kr–C": 24.65, "Molière": 33.01}, {"distance_Å": 1.2, "r²SCAN": 11.3, "LDA": 10.49, "PBE0": 11.42, "ωB97M-V": 11.75, "Hartree–Fock": 12.82, "MP2": 11.82, "CCSD(T)": 11.88, "ZBL": 12.83, "Kr–C": 18.05, "Molière": 24.53}, {"distance_Å": 1.3, "r²SCAN": 7.331, "LDA": 6.584, "PBE0": 7.48, "ωB97M-V": 7.828, "Hartree–Fock": 8.459, "MP2": 7.95, "CCSD(T)": 7.931, "ZBL": 9.365, "Kr–C": 13.39, "Molière": 18.36}, {"distance_Å": 1.4, "r²SCAN": 4.132, "LDA": 3.561, "PBE0": 4.283, "ωB97M-V": 4.688, "Hartree–Fock": 4.865, "MP2": 4.485, "CCSD(T)": 4.653, "ZBL": 6.921, "Kr–C": 10.04, "Molière": 13.82}, {"distance_Å": 1.5, "r²SCAN": 1.75, "LDA": 1.286, "PBE0": 1.931, "ωB97M-V": 2.337, "Hartree–Fock": 2.395, "MP2": 2.12, "CCSD(T)": 2.293, "ZBL": 5.172, "Kr–C": 7.603, "Molière": 10.46}, {"distance_Å": 1.6, "r²SCAN": 0.164, "LDA": -0.223, "PBE0": 0.367, "ωB97M-V": 0.771, "Hartree–Fock": 0.754, "MP2": 0.557, "CCSD(T)": 0.727, "ZBL": 3.903, "Kr–C": 5.799, "Molière": 7.954}, {"distance_Å": 1.8, "r²SCAN": -1.469, "LDA": -1.756, "PBE0": -1.238, "ωB97M-V": -0.847, "Hartree–Fock": -0.925, "MP2": -1.033, "CCSD(T)": -0.877, "ZBL": 2.285, "Kr–C": 3.437, "Molière": 4.651}, {"distance_Å": 2.0, "r²SCAN": -1.96, "LDA": -2.198, "PBE0": -1.718, "ωB97M-V": -1.347, "Hartree–Fock": -1.412, "MP2": -1.489, "CCSD(T)": -1.353, "ZBL": 1.382, "Kr–C": 2.077, "Molière": 2.754}], "closest_approach": {"about": "The turning point of a head-on collision with that energy in the centre-of-mass frame, by interpolating each method's energies.", "values": [{"energy_eV": 1, "distance_Å": {"r²SCAN": 1.542, "LDA": 1.516, "PBE0": 1.554, "ωB97M-V": 1.582, "Hartree–Fock": 1.582, "MP2": 1.566, "CCSD(T)": 1.579, "ZBL": 2.135, "Kr–C": 2.3, "Molière": 2.397}, "formulas'_errors_in_%_of_r²SCAN's_distance": {"ZBL": 38.5, "Kr–C": 49.2, "Molière": 55.5}, "of_the_methods_but_Hartree–Fock": {"spread_in_%_of_r²SCAN's_distance": 4.3, "against_ZBL": "all stop the atoms closer together"}}, {"energy_eV": 3, "distance_Å": {"r²SCAN": 1.443, "LDA": 1.422, "PBE0": 1.45, "ωB97M-V": 1.468, "Hartree–Fock": 1.472, "MP2": 1.458, "CCSD(T)": 1.466, "ZBL": 1.697, "Kr–C": 1.853, "Molière": 1.967}, "formulas'_errors_in_%_of_r²SCAN's_distance": {"ZBL": 17.6, "Kr–C": 28.4, "Molière": 36.3}, "of_the_methods_but_Hartree–Fock": {"spread_in_%_of_r²SCAN's_distance": 3.2, "against_ZBL": "all stop the atoms closer together"}}, {"energy_eV": 10, "distance_Å": {"r²SCAN": 1.23, "LDA": 1.211, "PBE0": 1.233, "ωB97M-V": 1.242, "Hartree–Fock": 1.262, "MP2": 1.245, "CCSD(T)": 1.245, "ZBL": 1.279, "Kr–C": 1.402, "Molière": 1.516}, "formulas'_errors_in_%_of_r²SCAN's_distance": {"ZBL": 4.0, "Kr–C": 14.0, "Molière": 23.3}, "of_the_methods_but_Hartree–Fock": {"spread_in_%_of_r²SCAN's_distance": 2.7, "against_ZBL": "all stop the atoms closer together"}}, {"energy_eV": 30, "distance_Å": {"r²SCAN": 0.933, "LDA": 0.918, "PBE0": 0.933, "ωB97M-V": 0.933, "Hartree–Fock": 0.949, "MP2": 0.934, "CCSD(T)": 0.936, "ZBL": 0.95, "Kr–C": 1.039, "Molière": 1.132}, "formulas'_errors_in_%_of_r²SCAN's_distance": {"ZBL": 1.9, "Kr–C": 11.4, "Molière": 21.4}, "of_the_methods_but_Hartree–Fock": {"spread_in_%_of_r²SCAN's_distance": 2.0, "against_ZBL": "all stop the atoms closer together"}}, {"energy_eV": 100, "distance_Å": {"r²SCAN": 0.644, "LDA": 0.64, "PBE0": 0.644, "ωB97M-V": 0.645, "Hartree–Fock": 0.648, "MP2": 0.645, "CCSD(T)": 0.646, "ZBL": 0.651, "Kr–C": 0.71, "Molière": 0.756}, "formulas'_errors_in_%_of_r²SCAN's_distance": {"ZBL": 1.1, "Kr–C": 10.2, "Molière": 17.3}, "of_the_methods_but_Hartree–Fock": {"spread_in_%_of_r²SCAN's_distance": 0.8, "against_ZBL": "all stop the atoms closer together"}}, {"energy_eV": 300, "distance_Å": {"r²SCAN": 0.4483, "LDA": 0.4468, "PBE0": 0.4483, "ωB97M-V": 0.4487, "Hartree–Fock": 0.4497, "MP2": 0.4486, "CCSD(T)": 0.4488, "ZBL": 0.4355, "Kr–C": 0.47, "Molière": 0.4786}, "formulas'_errors_in_%_of_r²SCAN's_distance": {"ZBL": -2.8, "Kr–C": 4.8, "Molière": 6.8}, "of_the_methods_but_Hartree–Fock": {"spread_in_%_of_r²SCAN's_distance": 0.4, "against_ZBL": "all stop the atoms farther apart"}}, {"energy_eV": 1000, "distance_Å": {"r²SCAN": 0.2703, "LDA": 0.2697, "PBE0": 0.2703, "ωB97M-V": 0.2704, "Hartree–Fock": 0.271, "MP2": 0.2705, "CCSD(T)": 0.2706, "ZBL": 0.2578, "Kr–C": 0.2723, "Molière": 0.2677}, "formulas'_errors_in_%_of_r²SCAN's_distance": {"ZBL": -4.7, "Kr–C": 0.7, "Molière": -1.0}, "of_the_methods_but_Hartree–Fock": {"spread_in_%_of_r²SCAN's_distance": 0.3, "against_ZBL": "all stop the atoms farther apart"}}, {"energy_eV": 3000, "distance_Å": {"r²SCAN": 0.1469, "LDA": 0.1468, "PBE0": 0.1469, "ωB97M-V": 0.147, "Hartree–Fock": 0.147, "MP2": 0.1469, "CCSD(T)": 0.1469, "ZBL": 0.1435, "Kr–C": 0.1494, "Molière": 0.1455}, "formulas'_errors_in_%_of_r²SCAN's_distance": {"ZBL": -2.4, "Kr–C": 1.7, "Molière": -1.0}, "of_the_methods_but_Hartree–Fock": {"spread_in_%_of_r²SCAN's_distance": 0.1, "against_ZBL": "all stop the atoms farther apart"}}]}, "momentum_transfer_cross_section": {"about": "The classical scattering integral of 1 − cos θ over the impact area, at that energy in the centre-of-mass frame, by our own quadrature. A calculated curve counts only where it's positive, so the pair's attraction is left out. The nuclear stopping is the energy that the moving atom loses to one at rest, integrated over the impact area, and so is that area times half its loss in a head-on collision. It's for the elements' mean masses, and leaves out electronic stopping.", "values": [{"energy_eV": 100, "area_Å²": {"r²SCAN": 1.69, "LDA": 1.65, "PBE0": 1.69, "ωB97M-V": 1.69, "Hartree–Fock": 1.72, "MP2": 1.69, "CCSD(T)": 1.69, "ZBL": 1.72, "Kr–C": 2.05, "Molière": 2.39}, "formulas'_errors_in_%_of_r²SCAN's_area": {"ZBL": 2.0, "Kr–C": 21.6, "Molière": 41.8}, "nuclear_stopping": {"C on Mg": {"energy_in_the_laboratory_eV": 149, "eV_Å²": {"r²SCAN": 112.0, "ZBL": 114.0}}, "Mg on C": {"energy_in_the_laboratory_eV": 302, "eV_Å²": {"r²SCAN": 226.0, "ZBL": 230.0}}}}, {"energy_eV": 300, "area_Å²": {"r²SCAN": 0.829, "LDA": 0.822, "PBE0": 0.829, "ωB97M-V": 0.831, "Hartree–Fock": 0.836, "MP2": 0.83, "CCSD(T)": 0.831, "ZBL": 0.811, "Kr–C": 0.955, "Molière": 1.04}, "formulas'_errors_in_%_of_r²SCAN's_area": {"ZBL": -2.2, "Kr–C": 15.2, "Molière": 25.4}, "nuclear_stopping": {"C on Mg": {"energy_in_the_laboratory_eV": 448, "eV_Å²": {"r²SCAN": 165.0, "ZBL": 161.0}}, "Mg on C": {"energy_in_the_laboratory_eV": 907, "eV_Å²": {"r²SCAN": 333.0, "ZBL": 326.0}}}}, {"energy_eV": 1000, "area_Å²": {"r²SCAN": 0.338, "LDA": 0.336, "PBE0": 0.338, "ωB97M-V": 0.339, "Hartree–Fock": 0.34, "MP2": 0.339, "CCSD(T)": 0.339, "ZBL": 0.309, "Kr–C": 0.353, "Molière": 0.353}, "formulas'_errors_in_%_of_r²SCAN's_area": {"ZBL": -8.5, "Kr–C": 4.3, "Molière": 4.2}, "nuclear_stopping": {"C on Mg": {"energy_in_the_laboratory_eV": 1494, "eV_Å²": {"r²SCAN": 224.0, "ZBL": 205.0}}, "Mg on C": {"energy_in_the_laboratory_eV": 3024, "eV_Å²": {"r²SCAN": 453.0, "ZBL": 414.0}}}}, {"energy_eV": 3000, "area_Å²": {"r²SCAN": 0.116, "LDA": 0.115, "PBE0": 0.116, "ωB97M-V": 0.116, "Hartree–Fock": 0.116, "MP2": 0.116, "CCSD(T)": 0.116, "ZBL": 0.108, "Kr–C": 0.119, "Molière": 0.115}, "formulas'_errors_in_%_of_r²SCAN's_area": {"ZBL": -6.8, "Kr–C": 2.8, "Molière": -1.2}, "nuclear_stopping": {"C on Mg": {"energy_in_the_laboratory_eV": 4483, "eV_Å²": {"r²SCAN": 230.0, "ZBL": 214.0}}, "Mg on C": {"energy_in_the_laboratory_eV": 9071, "eV_Å²": {"r²SCAN": 465.0, "ZBL": 434.0}}}}]}, "electronic_states": {"about": "In r²SCAN. The screening is the energy as a share of the bare nuclei's repulsion. The spin is the excess of electrons with one spin over those with the other, or 2S. Where S² is well over S(S + 1), the determinant mixes several spin states, and its spin needn't be the true ground state's. Other methods' spins are given where their lowest configuration's differs. A dipole is positive if the second atom's end is. The next configuration's energy is over the lowest's, and is given only where one that was run lies within 1 eV. It has to differ in its numbers of σ, π, δ or φ electrons, or of doubly filled orbitals.", "values": [{"distance_Å": 0.07, "screening": 0.635, "electrons": "10 σ, 8 π", "spin": 0, "S²": 0.0, "highest_filled_level_eV": -9.84, "dipole_D": -0.66, "starts_tried": 4}, {"distance_Å": 0.1, "screening": 0.54, "electrons": "10 σ, 8 π", "spin": 0, "S²": 0.0, "highest_filled_level_eV": -9.48, "dipole_D": -1.05, "starts_tried": 5}, {"distance_Å": 0.125, "screening": 0.474, "electrons": "10 σ, 8 π", "spin": 0, "S²": 0.0, "highest_filled_level_eV": -9.34, "dipole_D": -1.3, "starts_tried": 5}, {"distance_Å": 0.15, "screening": 0.419, "electrons": "10 σ, 8 π", "spin": 0, "S²": 0.0, "highest_filled_level_eV": -9.25, "dipole_D": -1.48, "starts_tried": 6}, {"distance_Å": 0.2, "screening": 0.338, "electrons": "10 σ, 8 π", "spin": 0, "S²": 0.0, "highest_filled_level_eV": -9.04, "dipole_D": -1.54, "starts_tried": 8}, {"distance_Å": 0.25, "screening": 0.281, "electrons": "12 σ, 6 π", "spin": 2, "S²": 2.01, "highest_filled_level_eV": -6.06, "dipole_D": -2.75, "next_configuration_eV": 0.32, "starts_tried": 11}, {"distance_Å": 0.3, "screening": 0.234, "electrons": "12 σ, 6 π", "spin": 2, "S²": 2.01, "highest_filled_level_eV": -5.63, "dipole_D": -2.85, "next_configuration_eV": 0.33, "starts_tried": 11}, {"distance_Å": 0.35, "screening": 0.192, "electrons": "12 σ, 6 π", "spin": 2, "S²": 2.01, "highest_filled_level_eV": -5.39, "dipole_D": -2.79, "next_configuration_eV": 0.23, "starts_tried": 11}, {"distance_Å": 0.4, "screening": 0.158, "electrons": "11 σ, 7 π", "spin": 2, "S²": 2.03, "highest_filled_level_eV": -4.88, "dipole_D": 0.6, "next_configuration_eV": 0.02, "starts_tried": 13}, {"distance_Å": 0.45, "screening": 0.129, "electrons": "11 σ, 7 π", "spin": 2, "S²": 2.02, "highest_filled_level_eV": -4.85, "dipole_D": 0.95, "next_configuration_eV": 0.46, "starts_tried": 13}, {"distance_Å": 0.5, "screening": 0.106, "electrons": "11 σ, 7 π", "spin": 2, "S²": 2.01, "highest_filled_level_eV": -4.92, "dipole_D": 1.11, "starts_tried": 12}, {"distance_Å": 0.6, "screening": 0.0725, "electrons": "11 σ, 7 π", "spin": 2, "S²": 2.01, "highest_filled_level_eV": -5.44, "dipole_D": 1.13, "starts_tried": 10}, {"distance_Å": 0.7, "screening": 0.0516, "electrons": "11 σ, 7 π", "spin": 2, "S²": 2.01, "highest_filled_level_eV": -5.16, "dipole_D": 1.13, "spin_in_other_methods": {"LDA": 0, "ωB97M-V": 0}, "next_configuration_eV": 0.31, "starts_tried": 10}, {"distance_Å": 0.8, "screening": 0.0383, "electrons": "10 σ, 8 π", "spin": 0, "S²": 0.0, "highest_filled_level_eV": -4.74, "dipole_D": 6.43, "spin_in_other_methods": {"Hartree–Fock": 2}, "next_configuration_eV": 0.1, "starts_tried": 8}, {"distance_Å": 0.9, "screening": 0.0293, "electrons": "10 σ, 8 π", "spin": 0, "S²": 0.0, "highest_filled_level_eV": -4.79, "dipole_D": 6.49, "spin_in_other_methods": {"Hartree–Fock": 2}, "next_configuration_eV": 0.23, "starts_tried": 8}, {"distance_Å": 1.0, "screening": 0.0228, "electrons": "10 σ, 8 π", "spin": 0, "S²": 0.0, "highest_filled_level_eV": -4.68, "dipole_D": 6.49, "spin_in_other_methods": {"Hartree–Fock": 2}, "next_configuration_eV": 0.13, "starts_tried": 8}, {"distance_Å": 1.1, "screening": 0.0177, "electrons": "11 σ, 7 π", "spin": 2, "S²": 2.01, "highest_filled_level_eV": -5.03, "dipole_D": 1.78, "spin_in_other_methods": {"LDA": 0, "ωB97M-V": 0, "MP2": 0, "CCSD(T)": 0}, "next_configuration_eV": 0.13, "starts_tried": 10}, {"distance_Å": 1.2, "screening": 0.0131, "electrons": "11 σ, 7 π", "spin": 2, "S²": 2.01, "highest_filled_level_eV": -5.17, "dipole_D": 2.5, "next_configuration_eV": 0.53, "starts_tried": 13}, {"distance_Å": 1.3, "screening": 0.00919, "electrons": "11 σ, 7 π", "spin": 2, "S²": 2.01, "highest_filled_level_eV": -4.62, "dipole_D": 3.4, "next_configuration_eV": 0.26, "starts_tried": 15}, {"distance_Å": 1.4, "screening": 0.00558, "electrons": "12 σ, 6 π", "spin": 2, "S²": 2.67, "highest_filled_level_eV": -4.48, "dipole_D": 1.35, "next_configuration_eV": 0.36, "starts_tried": 14}, {"distance_Å": 1.5, "screening": 0.00253, "electrons": "12 σ, 6 π", "spin": 2, "S²": 2.69, "highest_filled_level_eV": -4.57, "dipole_D": 1.58, "next_configuration_eV": 0.36, "starts_tried": 17}, {"distance_Å": 1.6, "screening": 0.000253, "electrons": "12 σ, 6 π", "spin": 2, "S²": 2.7, "highest_filled_level_eV": -4.67, "dipole_D": 1.85, "next_configuration_eV": 0.35, "starts_tried": 18}, {"distance_Å": 1.8, "screening": -0.00255, "electrons": "12 σ, 6 π", "spin": 2, "S²": 2.69, "highest_filled_level_eV": -4.9, "dipole_D": 2.41, "next_configuration_eV": 0.37, "starts_tried": 20}, {"distance_Å": 2.0, "screening": -0.00378, "electrons": "12 σ, 6 π", "spin": 2, "S²": 2.66, "highest_filled_level_eV": -5.15, "dipole_D": 2.99, "next_configuration_eV": 0.41, "starts_tried": 20}]}, "convergence_with_the_basis": [{"distance_Å": 0.15, "r²SCAN_eV": {"double_zeta": 2903.4, "triple_zeta": 2896.3, "quadruple_zeta": 2896.0}, "triple_over_quadruple_in_%": 0.0}, {"distance_Å": 0.45, "r²SCAN_eV": {"double_zeta": 298.5, "triple_zeta": 296.8, "quadruple_zeta": 296.6}, "triple_over_quadruple_in_%": 0.0}, {"distance_Å": 0.9, "r²SCAN_eV": {"double_zeta": 34.26, "triple_zeta": 33.75, "quadruple_zeta": 33.72}, "triple_over_quadruple_in_%": 0.1}, {"distance_Å": 1.4, "r²SCAN_eV": {"double_zeta": 4.162, "triple_zeta": 4.132, "quadruple_zeta": 4.13}, "triple_over_quadruple_in_%": 0.1}], "against_VASP": {"about": "How close VASP's PAW files can come. These are other runs than those above: r²SCAN without spin and with Fermi smearing of 0.3 eV, for the pair and its atoms, so that both codes treat spin and occupations alike. The values are free energies. VASP had its PBE-made files, a cubic box of 11 Å and the stated cutoff. Its error is against PySCF with all electrons, and includes those of its frozen cores, its overlapping spheres, its cutoff and its box, and that of PySCF's basis. The box's reached 3.5% in tests with Cs, at 3 eV. VASP's error is given as a percentage only where the all-electron repulsion is over 3 eV. A null is a run that didn't converge or finish, as VASP's may not where its spheres overlap far.", "values": [{"distance_Å": 0.5, "all_electrons_eV": 218.3, "VASP_eV": {"C and Mg at 400 eV": 117.3, "C and Mg_pv at 500 eV": 249.7, "C_h_GW and Mg_sv_GW at 900 eV": 206.7}, "error_in_%": {"C and Mg at 400 eV": -46.3, "C and Mg_pv at 500 eV": 14.4, "C_h_GW and Mg_sv_GW at 900 eV": -5.3}}, {"distance_Å": 0.6, "all_electrons_eV": 124.4, "VASP_eV": {"C and Mg at 400 eV": 82.09, "C and Mg_pv at 500 eV": 144.5, "C_h_GW and Mg_sv_GW at 900 eV": 119.2}, "error_in_%": {"C and Mg at 400 eV": -34.0, "C and Mg_pv at 500 eV": 16.2, "C_h_GW and Mg_sv_GW at 900 eV": -4.2}}, {"distance_Å": 0.7, "all_electrons_eV": 75.29, "VASP_eV": {"C and Mg at 400 eV": 59.3, "C and Mg_pv at 500 eV": 85.25, "C_h_GW and Mg_sv_GW at 900 eV": 73.73}, "error_in_%": {"C and Mg at 400 eV": -21.2, "C and Mg_pv at 500 eV": 13.2, "C_h_GW and Mg_sv_GW at 900 eV": -2.1}}, {"distance_Å": 0.8, "all_electrons_eV": 48.29, "VASP_eV": {"C and Mg at 400 eV": 43.84, "C and Mg_pv at 500 eV": 52.39, "C_h_GW and Mg_sv_GW at 900 eV": 48.13}, "error_in_%": {"C and Mg at 400 eV": -9.2, "C and Mg_pv at 500 eV": 8.5, "C_h_GW and Mg_sv_GW at 900 eV": -0.3}}, {"distance_Å": 0.9, "all_electrons_eV": 32.44, "VASP_eV": {"C and Mg at 400 eV": 32.16, "C and Mg_pv at 500 eV": 34.02, "C_h_GW and Mg_sv_GW at 900 eV": 32.62}, "error_in_%": {"C and Mg at 400 eV": -0.9, "C and Mg_pv at 500 eV": 4.9, "C_h_GW and Mg_sv_GW at 900 eV": 0.5}}, {"distance_Å": 1.0, "all_electrons_eV": 22.34, "VASP_eV": {"C and Mg at 400 eV": 23.02, "C and Mg_pv at 500 eV": 23.06, "C_h_GW and Mg_sv_GW at 900 eV": 22.51}, "error_in_%": {"C and Mg at 400 eV": 3.1, "C and Mg_pv at 500 eV": 3.2, "C_h_GW and Mg_sv_GW at 900 eV": 0.8}}, {"distance_Å": 1.1, "all_electrons_eV": 15.33, "VASP_eV": {"C and Mg at 400 eV": 15.97, "C and Mg_pv at 500 eV": 15.76, "C_h_GW and Mg_sv_GW at 900 eV": 15.44}, "error_in_%": {"C and Mg at 400 eV": 4.2, "C and Mg_pv at 500 eV": 2.8, "C_h_GW and Mg_sv_GW at 900 eV": 0.7}}, {"distance_Å": 1.2, "all_electrons_eV": 10.24, "VASP_eV": {"C and Mg at 400 eV": 10.67, "C and Mg_pv at 500 eV": 10.52, "C_h_GW and Mg_sv_GW at 900 eV": 10.3}, "error_in_%": {"C and Mg at 400 eV": 4.2, "C and Mg_pv at 500 eV": 2.7, "C_h_GW and Mg_sv_GW at 900 eV": 0.6}}, {"distance_Å": 1.3, "all_electrons_eV": 6.5, "VASP_eV": {"C and Mg at 400 eV": 6.771, "C and Mg_pv at 500 eV": 6.675, "C_h_GW and Mg_sv_GW at 900 eV": 6.532}, "error_in_%": {"C and Mg at 400 eV": 4.2, "C and Mg_pv at 500 eV": 2.7, "C_h_GW and Mg_sv_GW at 900 eV": 0.5}}, {"distance_Å": 1.4, "all_electrons_eV": 3.74, "VASP_eV": {"C and Mg at 400 eV": 3.903, "C and Mg_pv at 500 eV": 3.845, "C_h_GW and Mg_sv_GW at 900 eV": 3.758}, "error_in_%": {"C and Mg at 400 eV": 4.4, "C and Mg_pv at 500 eV": 2.8, "C_h_GW and Mg_sv_GW at 900 eV": 0.5}}, {"distance_Å": 1.5, "all_electrons_eV": 1.708, "VASP_eV": {"C and Mg at 400 eV": 1.8, "C and Mg_pv at 500 eV": 1.778, "C_h_GW and Mg_sv_GW at 900 eV": 1.722}}, {"distance_Å": 1.6, "all_electrons_eV": 0.27, "VASP_eV": {"C and Mg at 400 eV": 0.32, "C and Mg_pv at 500 eV": 0.318, "C_h_GW and Mg_sv_GW at 900 eV": 0.278}}]}, "run_times": ["a free atom's levels in PySCF, in r²SCAN and then Hartree–Fock, to choose its frozen core, 2 runs (1 atoms): 2 s each on 16 vCPUs (AMD EPYC).", "all-electron runs of a free atom in PySCF: a search of its configurations in r²SCAN, and then LDA, PBE0, ωB97M-V, Hartree–Fock, MP2 and CCSD(T), 2 runs (1 atoms): 6 to 51 s each on 16 vCPUs (AMD EPYC).", "all-electron runs of the pair at each distance in PySCF: a search of its configurations in r²SCAN, and then LDA, PBE0, ωB97M-V, Hartree–Fock, MP2 and CCSD(T) (2 atoms): 551 s on 16 vCPUs (AMD EPYC).", "a search of the pair's configurations, in all-electron Hartree–Fock in PySCF (2 atoms): 79 s on 16 vCPUs (AMD EPYC).", "all-electron r²SCAN single points without spin in PySCF, of the pair and its atoms (2 atoms): 29 s on 16 vCPUs (AMD EPYC)."]}